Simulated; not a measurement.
{"formula": "Sc5Ru4Rh", "space_group": "P4/mmm", "property": "Mössbauer parameters", "of": {"nucleus": "99Ru"}, "method": {"name": "r²SCAN", "program": "dft", "known_error": "In our tests its isomer shifts missed 11 measured ones by 0.06 mm/s on average, of a range of 1.9."}, "notes": ["The parameters are for atoms at rest. Velocities are for the γ ray of 89.4 keV. The coupling is eQVzz, for the excited level's tabulated quadrupole moment Q of +231 mb (Stone, IAEA, INDC(NDS)-0833, 2021). A site's number counts its element's sites in the structure's order.", "The isomer shift is against Ru metal, from the density at the nucleus by a straight line that is fitted to the measured shifts of 11 sites. Four of those are complex ions, which we calculated in salts of our own choice. We haven't compared this nucleus's calculated couplings with measured ones."], "caution": "Some of these results are doubtful; see the notes after them.", "values": {"sites": {"Ru1": {"isomer_shift_mm_per_s": -0.12, "quadrupole_coupling_mm_per_s": -0.03}, "Ru2": {"isomer_shift_mm_per_s": -0.11, "quadrupole_coupling_mm_per_s": 0.1, "Vzz_1e21_V_per_m2": 1.28, "asymmetry": 0, "Vzz_axis": "along c"}}, "mean_isomer_shift_mm_per_s": -0.12}, "structure": {"cell": {"a": 3.195, "c": 15.985}, "sites": [["Sc", "1a", 0, 0, 0], ["Sc", "2g", 0, 0, 0.1992], ["Sc", "2g", 0, 0, 0.3974], ["Ru", "2h", 0.5, 0.5, 0.1002], ["Ru", "2h", 0.5, 0.5, 0.3008], ["Rh", "1d", 0.5, 0.5, 0.5]], "relaxed_in": "r²SCAN", "starting_structure": "a calculated one from the Alexandria database"}, "ground_state": {"method": "r²SCAN", "program": "dft", "energy_above_hull_meV_per_atom": 3, "magnetic_order": "none"}, "notes_on_the_results": {"notes": ["At Ru1, a coarser mesh of k-points changes the quadrupole coupling by 0.01 mm/s.", "So its gradient, in 10²¹ V/m², isn't given as a value: Vzz = −0.44 along c and η = 0.", "At Ru2, a coarser mesh of k-points changes the quadrupole coupling by 0.01 mm/s.", "By Löwdin's projections, Ru1's d orbitals hold 7.63 electrons, and dxy + dx²−y² − (dxz + dyz)/2 − dz² is 0.00, with z along the axis of Vzz; Ru2's d orbitals hold 7.63 electrons, and dxy + dx²−y² − (dxz + dyz)/2 − dz² is −0.01, with z along the axis of Vzz. These counts move charge from anions to cations, so they compare only between sites with like neighbours, and to about 0.03 electron. A positive imbalance makes Vzz more positive, but uneven p orbitals, which aren't counted, often outweigh it."]}, "run_times": {"this_property": ["r²SCAN single point with electric field gradients (10 atoms, 2,592 k-points): 16 s on 16 vCPUs (AMD EPYC).", "r²SCAN single point with electric field gradients (10 atoms, 1,176 k-points): 31 s on 4 vCPUs (AMD EPYC).", "r²SCAN single point (10 atoms, 512 k-points): 26 s on 4 vCPUs (AMD EPYC).", "Together these used 8.1 vCPU-minutes."]}}